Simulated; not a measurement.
{"formula": "YPt5Sb", "space_group": "P4/mmm", "property": "electron–phonon coupling and superconductivity", "method": {"name": "Harmonic phonons and their coupling to the electrons by linear response in r²SCAN, without spin–orbit coupling, and then the isotropic Eliashberg equations, with an assumed μ* of 0.13, the conventional value (arXiv:cond-mat/9604124), which we take at the phonons' root mean square energy", "program": "dft", "known_error": "In our tests on 39 superconductors it gave 0.3 to 5.5 times the measured transition temperature, and typically 1.3 times, on 20 its λ was typically 1.5 times the value inferred from experiment, and a few metals that hardly superconduct, or don't, got transitions of up to 12 K."}, "notes": ["The mesh of phonons stands for a supercell 11 Å wide. The electrons' smearing of 0.4 eV, with which the phonons were calculated, can hide a weak charge-density wave. For the sums over the Fermi surface, the phonons and their coupling were interpolated onto a much denser mesh.", "With an eighth of the points on the mesh for the Fermi surface, λ comes out within 1%. The full mesh's density of states is within 3% of the converged one. The phonons' own mesh wasn't refined. At q = (0, 0, 0.5), q = (0.5, 0, 0.5) and q = (0.5, 0.5, 0.5) in the reciprocal axes of the cell that is given, where a distortion would double the primitive cell, the phonons are merely interpolated, so an instability there could be missed.", "Spin–orbit coupling is left out, which may matter with Pt.", "A transition temperature of zero means that none was found down to 0.1 K."], "caution": "Some of these results are doubtful; see the notes after them.", "structure": {"cell": {"a": 4.105, "c": 7.527}, "sites": [["Y", "1a", 0, 0, 0], ["Pt", "1c", 0.5, 0.5, 0], ["Pt", "4i", 0, 0.5, 0.2722], ["Sb", "1d", 0.5, 0.5, 0.5]], "relaxed_in": "r²SCAN", "starting_structure": "a guess, made by putting other elements into another crystal's structure, and relaxing or resizing it with learned potentials"}, "values": {"electron_phonon_coupling_lambda": 0.12, "lambda_by_the_element_that_moves": {"Y": 0.01, "Pt": 0.1, "Sb": 0.01}, "three_lowest_branches_share_of_lambda_percent": 41, "most_strongly_coupled_share_of_the_zone_that_gives_half_of_lambda_percent": 33, "superconducting_temperature_K": 0.0, "superconducting_temperature_at_other_mu_star_K": {"0.10": 0, "0.16": 0}, "superconducting_temperature_anisotropic_K": 0.0, "sommerfeld_coefficient_with_phonon_enhancement_mJ_per_K2_per_mol_of_formula_units": 2.4, "states_of_both_spins_at_fermi_level_per_eV_per_atom": 0.13, "plasma_energy_eV": 2.8, "root_mean_square_fermi_speed_1e6_m_per_s": 0.65, "coupling_weighted_logarithmic_mean_phonon_energy_meV": 9.8, "coupling_weighted_root_mean_square_phonon_energy_meV": 12, "lambda_times_mean_square_phonon_energy_meV2": 18, "phonon_energy_below_which_half_of_lambda_lies_meV": 11, "highest_phonon_energy_meV": 27}, "ground_state": {"method": "r²SCAN", "program": "dft", "energy_above_hull_meV_per_atom": 0, "magnetic_order": "none"}, "notes_on_the_results": {"notes": ["The density of states is averaged over much less than 0.1 eV, and a mean over that range differs from it."]}, "run_times": {"this_property": ["r²SCAN single point, 2 runs (7 atoms): 7 s (64 k-points) and 21 s (720 k-points) on 4 vCPUs (Intel Xeon).", "r²SCAN relaxation (7 atoms, 294 k-points, 6 steps): 22 s on 4 vCPUs (Intel Xeon).", "r²SCAN relaxation (7 atoms, 720 k-points, 5 steps): 9 s on 16 vCPUs (Intel Xeon).", "r²SCAN DFPT electron–phonon coupling with its ground state, Boltzmann resistivity and Eliashberg equations (7 atoms, 216 k-points, 8-point q-mesh, 4,096-point fine k- and q-mesh): 43 min on 16 vCPUs (Intel Xeon).", "Together these used 12 vCPU-hours."]}}